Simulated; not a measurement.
{"formula": "SmN", "space_group": "Fm-3m", "property": "refractive index and optical absorption", "method": {"name": "r²SCAN by independent particles, moved to HSE06's gap, without excitons, local fields, phonons or spin–orbit coupling", "program": "our DFT code"}, "notes": ["The onsets share the error of HSE06's gap. In our tests on six semiconductors with 4f electrons in the core, HSE06's gap was narrower than the measured one, mostly an edge of absorption, by 0.35 eV on average and by up to 0.6.", "The remaining notes are on the crystal's structure and ground state.", "Sm is calculated as trivalent, with its 4f electrons held in the core, so their moment and levels are left out. Its PAW file is pslibrary's, regenerated with an added f projector that was set by agreement with VASP."], "caution": "Some of these results are doubtful; see the notes after them.", "values": {"refractive_index_at_long_wavelengths": 3.44, "electronic_permittivity": 11.8, "refractive_index_at_589_nm": 2.76, "abbe_number": null, "onset_of_direct_absorption_at_1_per_μm_eV": 0.88, "onset_above_band_gap_eV": 0.23, "onset_of_direct_absorption_at_10_per_μm_eV": 0.97, "direct_absorption_at_589_nm_per_μm": 23, "efficiency_of_an_ideal_solar_cell_0.5_μm_thick_by_direct_absorption_percent": 18.1}, "structure": {"cell": {"a": 5.054}, "sites": [["Sm", "4a", 0, 0, 0], ["N", "4b", 0.5, 0.5, 0.5]], "relaxed_in": "r²SCAN", "starting_structure": "a measured one from the Crystallography Open Database"}, "measured": ["The measured optical gap is 1.3 ± 0.1 eV, at an unstated temperature, by optical reflection and transmission, on a polycrystalline film, taken here to be of the form with space group Fm-3m (Azeem, thesis, 2013). The calculation holds the 4f electrons of Sm in the core, and so leaves out their levels, which may set a measured gap.", "A measured optical gap includes the effect of vibrations, which usually narrow it, by as much as 1 eV in the widest gaps. The exciton's binding lowers it too, and only some calculations include that. It can lie above a calculated one where the gap is indirect or forbidden, or where it is read from a Tauc plot, which depends on the kind of transition that is assumed."], "ground_state": {"method": "r²SCAN", "program": "our DFT code", "energy_above_hull_meV_per_atom": 0, "magnetic_order_without_4f_moments": "none"}, "notes_on_the_results": {"notes": ["Every transition is moved up by 0.51 eV, which makes the least direct gap 0.88 eV, as in HSE06. The band gap in HSE06 is 0.66 eV, and without phonons nothing is absorbed between the two.", "The transition across r²SCAN's least direct gap, at X, is allowed: its Kane energy 2|p|²/m is 2.75 eV, as a mean over polarisations. That is summed over the 2 transitions within about 0.03 eV of the lowest.", "Up to 8 eV, the mean ε₂, smoothed, has a peak of 8.9 at 1.2 eV.", "Light of 589 nm lies above the direct gap, so the index there is the real part of a complex one, which we haven't tested and which can change fast with the wavelength. The index doesn't rise from 656 nm to 486, where it is 2.86 and 2.63, so it has no Abbe number.", "Sunlight (AM1.5G) offers 61.1 mA/cm² above the band gap of 0.66 eV, of which a film 500 nm thick on a mirror, with no reflection at its front, absorbs 52.1 by direct transitions. With only the radiative loss of a perfect absorber with that gap, a film's efficiency would be 18.1%. That is as uncertain as the absorption near the edge.", "The shift exceeds the gap that it corrects, so the strength of the absorption near the edge is uncertain. The 4f electrons of Sm are held in the core, so every transition from or to them is missing, and the real crystal can absorb light below these onsets.", "The remaining notes are on the crystal's structure and ground state.", "In r²SCAN, a gap as narrow as this crystal's is often half the real one, or less."], "on_the_method": {"known_error": "We have no test with 4f electrons held in the core, and in our tests on 54 other crystals with direct gaps over 1.2 eV, it missed the refractive index measured below the gap by 3% on average."}}, "run_times": {"this_property": ["Our DFT code, HSE06 single point with band energies, 2 runs (2 atoms, 432 k-points): 14 s (bands at 1 k-point) and 25 s (bands at 4 k-points) on 16 vCPUs (AMD EPYC).", "Our DFT code, r²SCAN single point with independent-particle optics, 2 runs (2 atoms, 10×10×10 k-mesh): 2 s (1 k-point for the optics, 9 empty bands) and 8 s (13 empty bands) on 4 vCPUs (AMD EPYC).", "Together these used 11 vCPU-minutes."]}}